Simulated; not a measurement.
{"formula": "Ag3Ni2PtO6", "space_group": "C2/m", "property": "Bader charges", "method": {"name": "r²SCAN+U (U = 2.4 eV on Ni), with Bader's analysis of the density", "program": "our DFT code", "known_error": "In our tests on over 100 crystals, our DFT code's and VASP's mean charges of an element differed by 0.01 e in the median, and by about 0.3 e at most, in perchlorates, where our DFT code's match a calculation with all the electrons."}, "notes": ["A Bader charge is not an oxidation state: in a salt it's usually smaller, and in an alloy it also counts how the atoms share the space.", "Our own script averages the atoms' charges, and gives any maximum of the density on a bond between two like atoms of a non-metal or metalloid to those atoms.", "Electrons between the atoms, as in an electride, count as an atom's unless the density has a maximum there.", "The values leave out spin–orbit coupling.", "The remaining notes are on the crystal's structure and ground state.", "r²SCAN+U can choose the wrong magnetic order, or give one to a crystal that really has none."], "caution": "The crystal's structure or ground state is in some doubt; see the notes after the results.", "structure": {"cell": {"a": 5.262, "b": 9.103, "c": 6.412, "beta": 105.9}, "sites": [["Ag", "2a", 0, 0, 0], ["Ag", "4g", 0, 0.3372, 0], ["Ni", "4h", 0, 0.1669, 0.5], ["Pt", "2d", 0, 0.5, 0.5], ["O", "4i", 0.1164, 0, 0.336], ["O", "8j", 0.1092, 0.335, 0.3354]], "relaxed_in": "r²SCAN+U (U = 2.4 eV on Ni)", "starting_structure": "a guess, made by putting other elements into another crystal's structure, and relaxing or resizing it with learned potentials"}, "values": {"mean_charges_e": {"Ag": 0.55, "Ni": 1.37, "Pt": 1.65, "O": -1.01}, "mean_basin_volumes_Å3": {"Ag": 18.2, "Ni": 8.4, "Pt": 12.1, "O": 10.7}}, "ground_state": {"method": "r²SCAN+U", "program": "our DFT code", "energy_above_hull_meV_per_atom": 0, "magnetic_order": "ferromagnetic"}, "notes_on_the_results": {"notes": ["The remaining notes are on the crystal's structure and ground state.", "The ground state's Fermi level lies about 0.5 eV below a gap of about 1.3 eV, with 1 hole between them for every 12 atoms.", "The crystal comes out as a metal with its U, which suits insulators: a U favours moments, and an order of charges or orbitals that would open a gap can be missed."]}, "run_times": {"this_property": ["Our DFT code, r²SCAN+U single point with Bader charges (12 atoms, 700 k-points, spin-polarised): 66 s on 16 vCPUs (AMD EPYC)."]}}